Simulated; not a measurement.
{"formula": "Sr2Rh4ZnSb3", "space_group": "P-4m2", "property": "optical response and colour of a metal", "method": {"name": "r²SCAN", "program": "dft", "known_error": "In our tests on 21 metals, its reflectance near 633 nm missed the measured one by 4 percentage points in the median, but by 19 to 28 in copper, TiN and AuAl₂, and in an earlier test by 38 in VN."}, "notes": ["The spectrum is that of independent particles, without local fields or spin–orbit coupling. The free electrons' damping isn't calculated, but taken as 0.1 eV. The transitions between bands are smeared by 0.1 eV, and their lifetimes, which would smooth peaks and dips, are left out.", "A reflectance is a flat surface's at normal incidence, and the colour is that of its mirror reflection in daylight. They and ε are means over polarisations. The film is free-standing and has that mean ε, and the sunlight is AM1.5G. The sphere is far smaller than the wavelength, and a value for a range is a mean over photon energy.", "The lowest plasmon is taken as the first energy at which ε₁ rises through zero with an ε₂ under 2, or under 5 if that zero is sharp. The strongest peak of energy loss can lie far higher. Over 8 eV ε₁ often grazes zero, so the plasmon can be many eV wide, and another zero could have counted. Its energy hasn't been tested against measurement."], "structure": {"cell": {"a": 4.446, "c": 10.702}, "sites": [["Sr", "2g", 0, 0.5, 0.2559], ["Rh", "1a", 0, 0, 0], ["Rh", "1b", 0.5, 0.5, 0], ["Rh", "2g", 0, 0.5, 0.6237], ["Zn", "1c", 0.5, 0.5, 0.5], ["Sb", "1d", 0, 0, 0.5], ["Sb", "2g", 0, 0.5, 0.8663]], "relaxed_in": "r²SCAN", "starting_structure": "a calculated one from the Alexandria database"}, "values": {"unscreened_plasma_energy_of_free_electrons_eV": 3.56, "least_unscreened_plasma_energy_over_polarisations_eV": 3.21, "polarisation_of_plasmon_and_onset": "across c", "lowest_plasmon_eV": 13.4, "interband_onset_eV": null, "reflectance_percent": {"450 nm": 51, "550 nm": 53, "633 nm": 53, "650 nm": 52}, "permittivity_at_633_nm": {"ε1": -0.97, "ε2": 16}, "interband_ε2": {"0.5 eV": 55, "0.75 eV": 36, "1 eV": 29, "1.25 eV": 23, "1.5 eV": 18, "2 eV": 16, "3 eV": 7.3, "5 eV": 5.5}, "plasmonic_quality_−ε1/ε2_at_633_nm": 0.06, "colour_CIELAB": {"L*": 78, "a*": 1, "b*": 2, "C*": 3}, "sunlight_absorbed_by_an_opaque_piece_percent": 43, "daylight_through_a_10_nm_film_percent": 33, "width_of_hyperbolic_range_eV": 0.0, "absorption_of_a_small_sphere_in_water_um2_per_um3": {"400 to 700 nm": 26, "700 to 1350 nm": 6.8}, "mean_interband_ε2_from_800_to_2500_nm": 30}, "ground_state": {"method": "r²SCAN", "program": "dft", "energy_above_hull_meV_per_atom": 2, "magnetic_order": "none"}, "notes_on_the_results": {"notes": ["The free electrons' plasma energy is 3.56 eV (3.7 across c and 3.2 along c). The plasmon is given for light polarised across c, where the crystal conducts best. That polarisation's ε₁ first rises through zero at 1.73 eV, but with an ε₂ of 14 that is too damped to count as a plasmon. The lowest zero that is sharp, or has little loss, is the plasmon at 13.40 eV.", "For light polarised across c, the ε₂ of the transitions between bands is already over 1 at 0.3 eV, the lowest energy that is looked at, so no onset is given. A clear window, in which it stays under 1 just above the plasmon, is looked for only where the plasmon lies under 5 eV.", "At 633 nm, by axis, ε is 1.7 + 17i across c and −6.3 + 12i along c. Depending on the polarisation, it reflects 50% across c and 59% along c, a contrast of 9 points.", "The absorption of a small sphere of it in water has no strong, clear peak between 0.5 and 5 eV. The sphere's plasmon needs ε₁ near −3.5 and a small ε₂.", "From 3.26 eV to 3.92 eV, ε₁ is negative for one polarisation and positive for another, and that is the widest of several such stretches. But to count as hyperbolic it has to be larger in size than ε₂ in both, and no such range is 0.05 eV wide. Within that stretch it comes nearest at 3.36 eV, where ε is −1.3 + 6.6i across c and 0.79 + 3.8i along c."]}, "run_times": {"this_property": ["r²SCAN single point with independent-particle optics (10 atoms, 294 k-points, 147-point k-mesh for the optics, 166 bands, k·p interpolation between the k-points): 1.9 min on 4 vCPUs (AMD EPYC)."]}}